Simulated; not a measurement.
{"formula": "CaCdF4", "space_group": "P4/mmm", "property": "electric field gradients and quadrupole couplings", "method": {"name": "r²SCAN", "program": "dft", "known_error": "In our tests on 74 crystals, 83 quadrupole couplings of various elements lay typically 10% from the measured ones, and within 25% four times in five, though small ones can be far off."}, "notes": ["The gradients are for atoms at rest. Vzz is the tensor's principal value of largest size. A coupling is the size of eQVzz/h, for the isotope's tabulated quadrupole moment Q (Stone, IAEA, INDC(NDS)-0833, 2021).", "The remaining notes are on the crystal's structure and ground state.", "The gap of a halide in r²SCAN is typically 25 to 35% too narrow, by our tests."], "caution": "Some of these results are doubtful; see the notes after them.", "structure": {"cell": {"a": 3.829, "c": 5.415}, "sites": [["Ca", "1a", 0, 0, 0], ["Cd", "1d", 0.5, 0.5, 0.5], ["F", "4i", 0, 0.5, 0.2507]], "relaxed_in": "r²SCAN", "starting_structure": "a calculated one from the Alexandria database"}, "values": {"sites": {"Ca": {"Vzz_1e21_V_per_m2": -0.129, "asymmetry": 0.0, "Vzz_axis": "along c", "isotope": "43Ca", "quadrupole_coupling_size_MHz": 0.127, "highest_NQR_line_MHz": 0.027}, "Cd": {"Vzz_1e21_V_per_m2": 0.24, "asymmetry": 0.0}, "F": {"Vzz_1e21_V_per_m2": -2.29, "asymmetry": 0.92}}}, "ground_state": {"method": "r²SCAN", "program": "dft", "energy_above_hull_meV_per_atom": 2, "magnetic_order": "none"}, "notes_on_the_results": {"notes": ["Where the asymmetry is near 1, Vzz's sign and axis say little."]}, "run_times": {"this_property": ["r²SCAN single point with electric field gradients (6 atoms, 490 k-points): 9 s on 4 vCPUs (Intel Xeon)."]}}